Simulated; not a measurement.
{"material": "amorphous SiO₂/largely crystalline HfO₂ with an oxide layer of Ce, at 3.6×10¹⁴ cations/cm²", "family": "thinner and thicker dipole layers between amorphous silica and largely crystalline hafnia", "design": {"dopant": "Ce", "codopant": null, "share": 50, "cations": 4}, "added_cations_1e14_per_cm2": {"Ce": 3.63}, "method": "Learned potentials made this structure. NEP89 quenched the two films, and PET-MAD relaxed them, and then, with every mass set to 25 u, melted the middle of the stack at 5000 K, held it at 3200 K for 4.5 ps, cooled it to 1400 K in 9 ps and then to 100 K, and relaxed it. r²SCAN at 500 eV (PAW, Γ point, dipole correction) then relaxed it for up to 12 steps, towards 0.12 eV/Å. Atoms tagged 0 stayed where the potentials put them, and those tagged 2 moved as one body. The undoped stacks' and crystalline oxides' values were calculated beforehand in the DFT code, with the same PAW files. A threshold shift is the vacuum step of a blank, which is the same stack with a layer of HfO₂, less this stack's. The blank's layer has as many cations as this one. What HSE06 adds to the blank is taken from a blank with eight. No cell was tested for whether bonds still join the silica to the hafnia.", "check_against_measurements": "At this dose the method failed its check. With La, Al and Y, mean shifts from the blank were 0.165 V off, where predicting no shift gives 0.166, though the three came out in the measured order. From the stack with no layer, which wasn't the check's zero, they were 0.05 V off. The measured values were interpolated or scaled from other doses, and the other elements and quantities are unchecked at this one. No measured shift was compared for Ce.", "limits": "There is no silicon channel, gate metal or fixed charge, and the layer was put at the interface by hand. The potentials have no explicit long-range electrostatics. PET-MAD's energies favour large dipoles more than r²SCAN's do, so it probably exaggerates differences between layers. The slab's free faces can set its gap. The melt's height is fixed by an assumed volume for each oxide, which the added thickness mostly repeats.", "note": "This is one small glass. Its step scatters from glass to glass by 0.6 to 1.2 V, depending on the layer, so only the mean of many is a prediction. A state's shares are as the DFT code divides it among the atoms, and another division would give other shares.", "zero_of_the_shifts": "The blank only adds HfO₂ to HfO₂, which should shift nothing, yet its vacuum step lies 0.21 ± 0.05 V from that of the stack with no layer, for an unknown cause. So the zero of these shifts is unsure by about that much, and those from the blank were mostly more negative than the measured ones.", "threshold_shift_of_all_cells_V": {"mean": -0.343, "standard_error": 0.061, "cells": 125, "mean_from_the_stack_with_no_layer": -0.133}, "r2SCAN": {"vacuum_step_hafnia_less_silica_eV": -1.228, "slab_gap_eV": 0.963, "highest_filled_state_shares": {"O": 0.95, "Si": 0.0, "Hf": 0.05, "Ce": 0.0}, "lowest_empty_state_shares": {"O": 0.04, "Si": 0.0, "Hf": 0.0, "Ce": 0.96}, "threshold_shift_V": -0.304, "largest_force_left_eV_per_angstrom": 0.076, "dopants": {"Ce": {"effective_coordination_number": 4.53, "oxygen_bond_angstrom": 2.231, "share_of_its_oxygens_on_Si": 0.5, "share_of_its_oxygens_on_Hf": 0.73}}, "Si_O_Si_bridges": 39, "oxygens_on_one_Si": 18, "O_O_bonds": 0}, "structure_from_the_learned_potentials": {"cell_angstrom": [10.5, 10.5, 28.0], "elements": "O O O O O O Si O Si Si Si O O O O O Si Si Si O O O O O O Si Si Si O O O Si O O O O Si O O O O Si O O O O Si Si O O Si Si O O Si O O O O O Si Si Si Si O O O Si O O O Si O O Hf O O Hf Hf Hf O O O Hf O O O O Hf O O O Hf O O Hf O O O O Hf O Hf O O Hf O O O O O O Hf Hf Hf O Hf Hf O O O Hf Hf O Hf O O O Hf O Hf O O O O O O O O Hf Hf O O Hf Ce O O O Ce O O O Ce O Ce O", "tags": "010001100100101110101101100111011110100001101111011100001100000110101010222211121121122122122121222111221222211122111111122211121211212121222211111111111111", "positions_angstrom": [[2.609, 7.785, 8.23], [5.46, 3.506, 12.424], [5.663, 5.964, 8.447], [4.306, 8.141, 6.282], [8.296, 1.01, 6.119], [1.074, 9.989, 16.755], [9.391, 3.147, 11.128], [8.242, 5.737, 7.442], [5.286, 4.387, 8.381], [0.453, 3.0, 13.933], [10.488, 8.053, 6.396], [6.395, 3.799, 7.372], [6.048, 6.212, 14.145], [2.153, 3.563, 5.662], [5.589, 3.86, 9.884], [9.728, 9.736, 10.597], [4.47, 6.45, 14.162], [8.825, 5.439, 5.956], [1.283, 7.338, 9.043], [3.838, 4.085, 7.719], [1.36, 0.675, 9.8], [6.632, 5.776, 11.539], [0.274, 1.742, 5.952], [7.858, 3.525, 11.364], [8.296, 7.683, 15.02], [6.728, 1.001, 6.449], [0.624, 3.317, 6.196], [9.429, 9.13, 12.105], [7.768, 7.065, 9.662], [0.018, 4.314, 14.829], [6.477, 1.127, 8.077], [5.262, 0.548, 9.048], [0.092, 1.723, 14.863], [5.734, 0.283, 10.582], [3.885, 1.431, 9.097], [6.797, 8.0, 7.466], [0.922, 4.221, 9.238], [1.538, 8.068, 5.878], [9.853, 0.628, 8.146], [2.889, 5.972, 6.207], [6.051, 10.086, 6.025], [7.345, 7.202, 11.216], [10.106, 4.246, 10.186], [4.785, 4.361, 5.302], [0.316, 8.981, 12.964], [2.041, 3.233, 9.854], [2.588, 1.719, 10.051], [10.236, 0.511, 9.72], [9.567, 6.902, 5.658], [8.728, 7.645, 11.945], [5.392, 9.706, 11.786], [6.29, 2.708, 15.935], [9.976, 4.324, 5.626], [4.895, 9.647, 8.346], [7.15, 6.618, 8.259], [6.222, 2.207, 5.465], [3.0, 8.256, 16.869], [1.401, 5.73, 9.124], [7.487, 4.775, 5.193], [0.604, 3.731, 7.75], [3.409, 4.463, 6.185], [5.507, 8.925, 7.028], [6.265, 3.812, 5.751], [6.376, 4.187, 11.298], [8.466, 10.05, 13.028], [0.049, 7.833, 8.048], [2.877, 0.247, 14.464], [2.859, 7.511, 6.647], [6.28, 8.372, 11.56], [9.984, 9.557, 6.047], [7.373, 1.744, 15.155], [9.77, 0.587, 6.539], [8.876, 3.633, 20.793], [1.884, 8.884, 20.8], [7.127, 10.298, 21.278], [3.627, 1.238, 22.807], [0.086, 4.925, 19.114], [4.046, 9.507, 15.608], [1.916, 3.941, 18.629], [5.378, 2.385, 22.381], [3.49, 10.192, 19.204], [2.01, 5.244, 16.957], [3.632, 8.929, 22.758], [1.815, 9.109, 18.542], [6.039, 2.177, 17.435], [1.88, 6.162, 20.99], [7.13, 6.489, 22.802], [9.004, 5.775, 16.884], [7.128, 5.048, 21.277], [1.879, 3.634, 20.796], [2.094, 3.213, 14.05], [5.382, 3.631, 20.794], [3.628, 10.297, 21.282], [7.25, 6.246, 19.259], [8.878, 8.882, 20.796], [7.177, 6.201, 15.804], [0.13, 6.489, 22.805], [5.377, 0.911, 20.993], [7.129, 1.239, 22.803], [8.867, 10.068, 16.191], [1.984, 5.226, 14.937], [8.337, 8.22, 17.975], [8.878, 2.386, 22.378], [3.63, 3.68, 22.752], [5.817, 6.908, 17.06], [1.881, 7.633, 22.382], [1.879, 0.912, 20.992], [0.128, 1.24, 22.805], [3.63, 6.487, 22.803], [3.476, 5.159, 19.069], [9.456, 1.736, 10.401], [3.962, 5.702, 15.542], [0.129, 10.299, 21.281], [3.629, 5.048, 21.277], [8.787, 10.264, 18.222], [4.886, 2.754, 15.14], [7.451, 10.305, 14.725], [3.773, 6.421, 17.516], [4.306, 7.678, 18.919], [3.623, 0.673, 16.838], [8.895, 1.791, 17.872], [5.38, 7.634, 22.378], [1.879, 2.385, 22.38], [0.128, 8.93, 22.756], [6.246, 7.948, 18.92], [4.108, 8.046, 14.198], [3.048, 1.61, 11.594], [8.879, 0.909, 20.99], [1.747, 1.127, 15.98], [5.377, 8.883, 20.794], [4.629, 1.253, 18.492], [6.922, 10.078, 19.085], [5.38, 6.16, 20.988], [0.114, 10.158, 19.143], [7.126, 8.931, 22.753], [3.327, 2.538, 18.818], [7.129, 3.682, 22.754], [5.957, 9.659, 15.908], [0.126, 3.681, 22.752], [0.128, 5.049, 21.278], [8.879, 7.634, 22.381], [8.88, 6.161, 20.991], [0.467, 7.615, 18.13], [9.252, 6.524, 18.721], [9.406, 3.279, 16.701], [7.125, 4.132, 16.01], [3.238, 5.912, 13.213], [10.254, 3.026, 12.505], [2.23, 8.124, 12.491], [1.142, 6.979, 14.653], [1.114, 2.663, 17.198], [3.823, 9.253, 11.709], [4.205, 2.012, 13.259], [1.352, 7.836, 10.572], [10.158, 8.09, 15.845], [5.662, 10.497, 13.214]]}, "structure_after_r2SCAN": {"cell_angstrom": [10.5, 10.5, 28.0], "elements": "O O O O O O Si O Si Si Si O O O O O Si Si Si O O O O O O Si Si Si O O O Si O O O O Si O O O O Si O O O O Si Si O O Si Si O O Si O O O O O Si Si Si Si O O O Si O O O Si O O Hf O O Hf Hf Hf O O O Hf O O O O Hf O O O Hf O O Hf O O O O Hf O Hf O O Hf O O O O O O Hf Hf Hf O Hf Hf O O O Hf Hf O Hf O O O Hf O Hf O O O O O O O O Hf Hf O O Hf Ce O O O Ce O O O Ce O Ce O", "tags": "010001100100101110101101100111011110100001101111011100001100000110101010222211121121122122122121222111221222211122111111122211121211212121222211111111111111", "positions_angstrom": [[2.609, 7.785, 8.23], [5.448, 3.613, 12.41], [5.663, 5.964, 8.447], [4.306, 8.141, 6.282], [8.296, 1.01, 6.119], [1.028, 10.187, 16.485], [9.363, 3.21, 11.051], [8.242, 5.737, 7.442], [5.286, 4.387, 8.381], [0.356, 3.143, 13.871], [10.488, 8.053, 6.396], [6.395, 3.799, 7.372], [5.972, 6.362, 13.891], [2.153, 3.563, 5.662], [5.554, 3.832, 9.869], [9.712, 9.766, 10.575], [4.393, 6.589, 13.9], [8.825, 5.439, 5.956], [1.276, 7.334, 9.023], [3.838, 4.085, 7.719], [1.38, 0.672, 9.831], [6.64, 5.789, 11.44], [0.274, 1.742, 5.952], [7.816, 3.505, 11.286], [8.2, 7.936, 14.842], [6.728, 1.001, 6.449], [0.624, 3.317, 6.196], [9.305, 9.213, 12.066], [7.797, 7.106, 9.632], [-0.046, 4.492, 14.729], [6.477, 1.127, 8.077], [5.248, 0.562, 9.029], [-0.02, 1.854, 14.748], [5.72, 0.32, 10.573], [3.867, 1.44, 9.067], [6.797, 8.0, 7.466], [0.914, 4.24, 9.225], [1.538, 8.068, 5.878], [9.853, 0.628, 8.146], [2.889, 5.972, 6.207], [6.051, 10.086, 6.025], [7.301, 7.237, 11.159], [10.048, 4.311, 10.098], [4.785, 4.361, 5.302], [0.126, 9.099, 13.04], [2.001, 3.241, 9.873], [2.599, 1.743, 10.058], [10.253, 0.535, 9.71], [9.567, 6.902, 5.658], [8.647, 7.708, 11.934], [5.29, 9.696, 11.693], [6.224, 2.935, 15.674], [9.976, 4.324, 5.626], [4.895, 9.647, 8.346], [7.15, 6.618, 8.259], [6.222, 2.207, 5.465], [2.922, 8.431, 16.574], [1.44, 5.736, 9.132], [7.487, 4.775, 5.193], [0.604, 3.731, 7.75], [3.409, 4.463, 6.185], [5.507, 8.925, 7.028], [6.265, 3.812, 5.751], [6.363, 4.208, 11.243], [8.271, 10.157, 12.863], [0.049, 7.833, 8.048], [2.761, 0.342, 14.227], [2.859, 7.511, 6.647], [6.174, 8.36, 11.462], [9.984, 9.557, 6.047], [6.854, 1.762, 14.722], [9.77, 0.587, 6.539], [8.871, 3.823, 20.493], [1.878, 9.074, 20.5], [7.122, 10.488, 20.978], [3.622, 1.428, 22.507], [0.016, 5.084, 18.766], [3.994, 9.651, 15.379], [1.974, 4.115, 18.396], [5.373, 2.575, 22.081], [3.477, 10.412, 18.891], [1.981, 5.407, 16.733], [3.627, 9.119, 22.458], [1.809, 9.31, 18.273], [6.072, 2.404, 17.182], [1.874, 6.352, 20.69], [7.124, 6.679, 22.503], [8.908, 6.019, 16.718], [7.123, 5.238, 20.977], [1.874, 3.824, 20.496], [2.012, 3.292, 14.015], [5.376, 3.821, 20.494], [3.623, 10.487, 20.982], [7.236, 6.691, 19.023], [8.873, 9.072, 20.497], [7.159, 6.317, 15.496], [0.125, 6.679, 22.505], [5.372, 1.101, 20.693], [7.124, 1.429, 22.503], [8.806, 10.35, 15.917], [1.941, 5.368, 14.743], [8.403, 8.536, 17.663], [8.872, 2.576, 22.078], [3.625, 3.87, 22.452], [5.833, 6.921, 16.792], [1.876, 7.823, 22.083], [1.874, 1.102, 20.692], [0.123, 1.43, 22.505], [3.625, 6.677, 22.503], [3.504, 5.362, 18.806], [9.509, 1.776, 10.394], [3.888, 5.903, 15.295], [0.123, 10.489, 20.981], [3.624, 5.238, 20.977], [8.79, 10.572, 17.953], [4.752, 3.232, 15.051], [7.273, 10.341, 14.572], [3.777, 6.599, 17.256], [4.305, 7.935, 18.564], [3.658, 0.905, 16.504], [8.83, 2.077, 17.592], [5.374, 7.824, 22.079], [1.874, 2.575, 22.081], [0.123, 9.12, 22.456], [6.228, 8.3, 18.481], [4.023, 8.177, 13.96], [3.123, 1.687, 11.583], [8.873, 1.099, 20.69], [1.714, 1.344, 15.733], [5.372, 9.073, 20.494], [4.676, 1.432, 18.206], [6.91, 10.372, 18.78], [5.374, 6.35, 20.688], [0.116, 10.397, 18.852], [7.121, 9.121, 22.453], [3.389, 2.739, 18.532], [7.124, 3.872, 22.455], [5.886, 9.631, 15.931], [0.12, 3.871, 22.452], [0.123, 5.239, 20.978], [8.874, 7.824, 22.082], [8.874, 6.351, 20.691], [0.467, 7.832, 17.874], [9.235, 6.869, 18.509], [9.501, 3.746, 16.779], [7.261, 4.227, 15.669], [3.143, 6.054, 12.972], [10.213, 3.21, 12.429], [2.121, 8.288, 12.412], [1.073, 7.125, 14.488], [1.101, 2.84, 17.032], [3.725, 9.291, 11.494], [4.269, 2.103, 13.264], [1.254, 7.864, 10.546], [10.131, 8.425, 15.539], [5.477, 10.385, 13.19]]}, "run_times": ["melt and quench of 2 cells with the learned potential PET-MAD, 64 runs (156 atoms): 2,606 to 5,207 s each on 4 vCPUs (AMD EPYC, Intel Xeon).", "r²SCAN relaxation, 128 runs (156 atoms): 310 to 4,120 s each on 16 vCPUs (AMD EPYC, Intel Xeon).", "HSE06 single point, 4 runs (156 atoms): 414 to 1,351 s each on 16 vCPUs (AMD EPYC)."]}